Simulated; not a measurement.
{"formula": "ZnAl2Te4", "space_group": "I-4", "property": "point defect", "of": {"defect": "Zn on Al's site", "site": ["Al", "2b", 0, 0, 0.5]}, "method": {"name": "HSE06 supercell at one k-point, with the atoms held where r²SCAN+rVV10 left them after a search in PBEsol, and corrected for its size", "program": "VASP 6.6.1, with our DFT code for the band gap and the permittivities, and pydefect 0.10.1 for the correction", "known_error": "This sort of defect wasn't checked systematically, but donors' levels deeper than 0.1 eV were 0.3 eV from measured ones on average, and anion vacancies' 0.5 eV."}, "notes": ["Only the nearest neighbours are listed, so longer bonds may be left out.", "The remaining notes are on the crystal's structure and ground state.", "The gap in r²SCAN+rVV10 is typically 20 to 30% too narrow, by our tests.", "With spin–orbit coupling a gap in r²SCAN+rVV10 is usually too narrow, so it needn't be nearer the real one than the gap without."], "caution": "Some of these results are doubtful; see the notes after them.", "structure": {"cell": {"a": 6, "c": 11.829}, "sites": [["Zn", "2a", 0, 0, 0], ["Al", "2b", 0, 0, 0.5], ["Al", "2c", 0, 0.5, 0.25], ["Te", "8g", 0.2349, 0.2617, 0.6328]], "relaxed_in": "r²SCAN+rVV10", "starting_structure": "a calculated one from the Materials Project"}, "values": {"host_band_gap_eV": 2.44, "stable_charges": [0, -1], "transition_levels": [{"charges": "0/-1", "above_valence_band_eV": null, "below_conduction_band_eV": null}]}, "ground_state": {"method": "r²SCAN+rVV10", "program": "our DFT code", "energy_above_hull_meV_per_atom": 0, "magnetic_order": "none"}, "notes_on_the_results": {"notes": ["Charges from +1 to −1 were calculated, in a supercell of 56 atoms whose images lie 12.0 Å apart. There, at one mean-value k-point, away from Γ, VASP relaxed eight defect structures with PBEsol, and then, with r²SCAN+rVV10, the best at each charge that the defect held. A relaxation stops, often at its first step in the second functional, once it is predicted to gain under 4 meV more in the first or 8 meV in the second, and that gain is counted. One that runs out of steps may have up to 50 meV left. The size correction (after Kumagai and Oba) uses a static permittivity of 9.6 to 9.8 by axis. Of two sites it is on the one that is lowest at a charge of −1, by 0.02 eV in PBEsol. Its other charges were started only there, and on another site its levels may differ.", "VASP then ran HSE06 on two of the defect's structures and on the perfect cell, with the atoms held. Those are the states that were stable in r²SCAN or might become so, and the hybrid hasn't tested any other charge. The valence-band top is the perfect cell's highest level, moved by r²SCAN's step from its k-point to the true top, and the gap of 2.4 eV is HSE06's by our DFT code. These values leave out spin–orbit coupling, which narrows the ground state's gap by 0.27 eV.", "A carrier is widely spread in the hybrid. In so small a cell its exchange with itself and the size correction then make its level too deep, so that isn't settled. In our tests such acceptors came out 0.15 to 0.35 eV deeper than measured.", "As the Fermi level rises through the gap, the defect's charge goes from 0 to −1. (0/−1) isn't settled, and came out 0.21 eV above the valence-band top and 2.23 eV below the conduction-band bottom. No positive state was found to be stable in the gap.", "Counting from the valence-band top, the study from r²SCAN+rVV10's energies, in the same gap, has (0/−1) shallow, about 0.089 eV from the valence-band top by a hydrogen-like model.", "At a charge of −1, it has 4 Te at 2.63 Å, where Al had 4 Te at 2.63 Å. At a charge of 0, with one unpaired electron and 31% of the atoms' spin on three Te, it has 4 Te at 2.61 to 2.66 Å, where Al had 4 Te at 2.63 Å.", "At a charge of 0 a carrier has a wide orbital, which in so small a cell gains up to 0.08 eV too much by exchange with itself, so it may be bound that much less.", "HSE06 often makes so wide a gap too narrow, by a few tenths of an eV or, in the widest, by over 2 eV, so levels may lie further from one edge or both than is given, and one just inside the true gap may be missed."]}, "run_times": {"this_property": ["Our DFT code, r²SCAN single point, 2 runs (7 atoms): 8 s (4×4×4 k-mesh) and 13 s (200 k-points) on 4 vCPUs (AMD EPYC).", "Our DFT code, r²SCAN single point with band energies, 3 runs (7 atoms): from 8 s (5×5×5 k-mesh, bands at 4 k-points) to 15 s (4×4×4 k-mesh, bands at 62 k-points) on 4 vCPUs (AMD EPYC), summing to 37 s.", "Our DFT code, HSE06 single point with band energies (7 atoms, 4×4×4 k-mesh, bands at 2 k-points): 48 s on 16 vCPUs (AMD EPYC).", "Our DFT code, r²SCAN DFPT Γ-point phonons, permittivity and Born charges with their ground state (7 atoms, 75 k-points, 7×7×7 k-mesh for the density and further k-points of its own for the field's response): 44 s on 16 vCPUs (AMD EPYC).", "pydefect, finite-size charge corrections, 8 runs: 1 to 3 s each on 4 vCPUs, summing to 18 s.", "Its runs, timed or not, include those on the perfect crystal, and the semilocal search for the defect's structures."]}}